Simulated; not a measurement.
{"material": "amorphous Ta₇₆Mo₁₉Ni₅", "nominal_atomic_percent": {"Mo": 19.0, "Ni": 5.0, "Ta": 76.0}, "how_its_cells_were_made": "The learned potential PET-MAD-S 1.6 cooled 6 melts of about 100 atoms (starting temperature 2700 to 3100 K) at 21 to 72 K/ps, with its pressure corrected to DFT's, to 45% of their starting temperature, and then to 300 K in a few ps. VASP, in r²SCAN at one k-point, without spin, then relaxed each glass's atoms and volume at 0 K. So fast a quench leaves more disorder than a real glass has, and the composition may really crystallise or unmix.", "cell": "Number 1 of 6. One cell's values scatter about the glass's.", "atoms_in_the_cell": {"Mo": 19, "Ni": 5, "Ta": 76}, "structure": {"method": "A learned potential's quench, relaxed in r²SCAN by VASP.", "cubic_cell_side_angstrom": 12.099, "positions_angstrom": {"Mo": [[7.23, 2.37, 2.44], [1.15, 4.82, 6.79], [8.95, 8.45, 10.8], [4.66, 2.64, 4.55], [0.14, 0.94, 10.96], [4.63, 11.89, 5.61], [4.58, 2.17, 10.66], [8.37, 2.41, 7.57], [12.05, 5.12, 9.42], [7.04, 3.11, 11.72], [10.39, 1.18, 6.23], [6.07, 9.18, 11.24], [9.45, 5.83, 11.65], [6.65, 10.39, 4.93], [0.18, 0.23, 3.87], [6.19, 7.25, 3.35], [2.88, 10.71, 2.85], [11.94, 1.57, 1.23], [1.74, 10.79, 10.52]], "Ni": [[4.41, 9.29, 4.58], [6.56, 3.25, 6.32], [2.53, 0.86, 4.54], [11.08, 3.18, 11.11], [0.89, 0.56, 6.34]], "Ta": [[2.21, 2.28, 2.59], [10.89, 10.64, 11.23], [0.03, 2.77, 5.18], [2.95, 0.71, 0.15], [7.63, 11.8, 2.65], [0.1, 2.66, 8.42], [9.89, 1.12, 9.46], [8.94, 3.88, 9.8], [6.9, 8.51, 8.75], [4.57, 4.71, 11.45], [9.15, 3.64, 4.65], [9.51, 11.13, 4.65], [6.07, 0.16, 0.28], [9.04, 0.88, 0.18], [2.4, 1.32, 9.39], [6.44, 7.82, 6.1], [7.3, 1.15, 5.14], [8.33, 8.88, 3.36], [11.91, 5.61, 0.23], [2.27, 6.14, 10.77], [11.9, 3.9, 2.56], [9.45, 6.67, 8.88], [5.74, 9.6, 2.14], [7.05, 6.12, 10.6], [3.39, 8.75, 9.95], [12.08, 11.91, 8.46], [4.67, 11.52, 10.04], [4.01, 6.76, 5.33], [8.28, 10.17, 0.6], [6.13, 11.02, 7.63], [7.39, 5.44, 7.52], [8.88, 8.9, 6.53], [3.7, 10.13, 0.39], [6.67, 4.96, 4.56], [9.48, 3.52, 1.06], [2.2, 6.79, 8.03], [4.81, 6.47, 8.96], [4.61, 7.27, 0.45], [9.58, 5.96, 2.59], [8.9, 6.41, 5.48], [2.93, 4.02, 8.91], [9.84, 1.49, 3.16], [3.03, 11.39, 7.81], [1.51, 8.25, 0.49], [7.94, 10.93, 10.08], [1.36, 7.76, 5.36], [7.08, 1.27, 9.71], [0.43, 6.77, 2.71], [11.93, 7.72, 10.27], [10.64, 8.26, 1.05], [7.6, 7.54, 0.97], [11.45, 5.48, 4.87], [2.15, 10.57, 5.37], [3.12, 7.82, 2.87], [0.84, 11.17, 1.06], [4.07, 8.96, 7.17], [4.86, 0.48, 2.95], [2.13, 4.8, 4.28], [10.72, 8.17, 4.34], [0.54, 9.58, 3.22], [6.01, 3.84, 9.08], [10.31, 9.58, 8.74], [4.5, 5.01, 2.95], [4.92, 1.66, 7.67], [6.91, 4.97, 1.48], [8.78, 11.6, 7.32], [4.44, 4.49, 6.59], [1.73, 3.26, 11.5], [2.55, 2.37, 6.48], [10.39, 11.02, 2.07], [2.4, 5.32, 1.36], [4.67, 2.75, 1.29], [1.15, 9.31, 8.14], [11.54, 10.23, 6.15], [11.44, 7.24, 7.17], [10.29, 4.37, 7.22]]}}, "density": {"method": "The volume that VASP's r²SCAN gave after the learned potential's quench.", "known_error": "Against 31 measured amorphous metals it was 3% high on average, and its root-mean-square error in a change was 9%.", "g_per_cm3": 14.9}, "resistivity": {"method": "Calculated by the Kubo–Greenwood formula, in r²SCAN without spin, by our plane-wave PAW DFT code, at 500 eV on a shifted 3×3×3 mesh. The formula's delta function is broadened to a half-width of 0.1 eV at 1/e of its height. The conductivity is averaged over the axes. The structure is VASP's relaxed one, with no thermal motion, so the temperature enters only by the Fermi function. Spin–orbit coupling, localisation beyond the cell, and a real sample's impurities, voids and surfaces are left out.", "known_error": "It narrowly missed our bar on 93 measured amorphous metals with under 40% of Mn, Fe and Co. It was about 10% low on average, and the root-mean-square error of the logarithm was 26% (32% among films), against 53% for one constant. By a split made afterwards, the 71 that are based on transition metals give 21% against 28%, with 83% of clearly different pairs in the right order, where our bar is 85%. All ten that measure over 300 µΩ cm came out at 0.4 to 0.7 of that. Only one of the 93 held nitrogen, and none was a boride or phosphide of an early transition metal.", "cautions": ["Some of these results are doubtful; see the notes after them."], "at_300_k_microohm_cm": 147.0, "at_other_broadenings_microohm_cm": {"0.05 eV": 157.0, "0.2 eV": 141.0, "0.4 eV": 135.0}, "notes_on_the_results": {"cautions": ["In this cell, the program found no broadening at which the conductivity is level at 300 K.", "Among the checked alloys that were calculated at 100 to 200 µΩ cm, one constant did as well as this method (22%), so a small difference from another such alloy may not be real."]}}, "density_of_states": {"method": "Our sums over the same levels, in r²SCAN without spin, by our plane-wave PAW DFT code, each broadened by exp(−x²/s²) with s = 0.15 eV, and counting both spins.", "known_error": "It wasn't checked against measurements. A measured Sommerfeld coefficient is larger than the bare one, by the electrons' coupling to vibrations and spins.", "at_the_fermi_level_per_ev_and_atom": 0.83}, "run_times": ["r²SCAN ground state and Kubo–Greenwood sums in our DFT code (100 atoms): 378 s on 16 vCPUs (AMD EPYC)."]}